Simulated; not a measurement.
{"formula": "C12H12N6O2", "space_group": "P2_1/c", "property": "Bader charges", "method": {"name": "r²SCAN+rVV10, with Bader's analysis of the density", "program": "our DFT code", "known_error": "In our tests on over 100 crystals, our DFT code's and VASP's mean charges of an element differed by 0.01 e in the median, and by about 0.3 e at most, in perchlorates, where our DFT code's match a calculation with all the electrons."}, "notes": ["Sites are numbered by element in the order of the structure's list, and are given only where an element's atoms differ by 0.05 e or more.", "A Bader charge is not an oxidation state: in a salt it's usually smaller, and in an alloy it also counts how the atoms share the space.", "Our own script averages the atoms' charges, and gives any maximum of the density on a bond between two like atoms of a non-metal or metalloid to those atoms.", "The remaining notes are on the crystal's structure and ground state.", "In a crystal of molecules, the gap in r²SCAN+rVV10 was typically 35 to 45% narrower than by G₀W₀ in our tests."], "structure": {"cell": {"a": 4.687, "b": 16.303, "c": 8.327, "beta": 113.86}, "sites": [["C", "4e", 0.0613, 0.0875, 0.1752], ["C", "4e", 0.081, 0.5359, 0.485], ["C", "4e", 0.0945, 0.0882, 0.6393], ["C", "4e", 0.198, 0.7162, 0.7945], ["C", "4e", 0.2245, 0.1339, 0.7948], ["C", "4e", 0.3344, 0.6709, 0.9477], ["H", "4e", 0.0964, 0.5913, 0.2577], ["H", "4e", 0.091, 0.1498, 0.1353], ["H", "4e", 0.2169, 0.0369, 0.6137], ["H", "4e", 0.3168, 0.7313, 0.2696], ["H", "4e", 0.286, 0.0634, 0.2638], ["H", "4e", 0.5638, 0.687, 0.0447], ["O", "4e", 0.4919, 0.6181, 0.5726], ["N", "4e", 0.083, 0.1977, 0.8279], ["N", "4e", 0.1866, 0.6073, 0.9805], ["N", "4e", 0.3506, 0.549, 0.6098]], "relaxed_in": "r²SCAN+rVV10", "starting_structure": "a measured one from the Crystallography Open Database"}, "values": {"mean_charges_e": {"C": 0.58, "H": 0.09, "O": -0.8, "N": -1.06}, "charges_of_unlike_sites_e": {"C1": -0.04, "C2": 0.67, "C3": 0.61, "C4": 0.56, "C5": 1.11, "C6": 0.54, "H1": 0.08, "H2": 0.06, "H3": 0.13, "H4": 0.08, "H5": 0.08, "H6": 0.1, "N1": -1.29, "N2": -1.27, "N3": -0.63}, "mean_basin_volumes_Å3": {"C": 8.5, "H": 6.0, "O": 12.6, "N": 15.1}}, "ground_state": {"method": "r²SCAN+rVV10", "program": "our DFT code", "energy_above_hull_meV_per_atom": 353, "magnetic_order": "none"}, "notes_on_the_results": {"notes": ["The remaining notes are on the crystal's structure and ground state.", "Its volume ends 9% smaller than in the measured structure from which it began. The calculation leaves out thermal and zero-point expansion."]}, "run_times": {"this_property": ["Our DFT code, r²SCAN+rVV10 single point with Bader charges (64 atoms, 72 k-points): 16 s on 16 vCPUs (AMD EPYC)."]}}